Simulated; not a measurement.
{"formula": "BaPt2InSn", "space_group": "P2_1/m", "property": "surface energy and work function", "of": {"face": "(1 0 0)", "termination": "Sn, with Pt at 0.18 Å beneath it as cut"}, "method": {"name": "r²SCAN on a slab", "program": "dft", "known_error": "In our r²SCAN tests, work functions were 0.2 eV too low on average and up to 0.7 (37 faces of 16 crystals), and five elements' mean surface energies within 21% of measurement; compounds' are untested."}, "notes": ["The surface stress is rough: in our test on one face of a metal, it went from 0.8 to 1.9 N/m with the mesh and the thickness.", "The slab is bare and stoichiometric. A learned potential (PET-OMat) chose its cut and starting positions, from which r²SCAN relaxed it. A reconstruction may have been missed, and no other thickness was tried.", "The values leave out spin–orbit coupling."], "structure": {"cell": {"a": 4.891, "b": 4.713, "c": 10.594, "beta": 92.58}, "sites": [["Ba", "2e", 0.2351, 0.25, 0.2447], ["Pt", "2e", 0.2695, 0.25, 0.633], ["Pt", "2e", 0.8202, 0.25, 0.0034], ["In", "2e", 0.756, 0.25, 0.502], ["Sn", "2e", 0.3058, 0.25, 0.8889]], "relaxed_in": "r²SCAN", "starting_structure": "a calculated one from the Open Quantum Materials Database", "slab": {"atoms": 30, "thickness_A": 14.7, "surface_cell": {"a": 4.71, "b": 10.59, "gamma": 90.0}}}, "values": {"surface_energy_J_per_m2": 0.76, "work_function_eV": 3.62, "tensile_surface_stress_averaged_over_directions_N_per_m": 0.8, "outer_atoms_move_out_from_slab_middle_A": {"Sn": 0.08}}, "ground_state": {"method": "r²SCAN", "program": "dft", "energy_above_hull_meV_per_atom": 0, "magnetic_order": "none"}, "notes_on_the_results": {"notes": ["The cut breaks 12.0 Ba–Pt (3.58 to 3.92 Å), 8.0 Ba–Sn (3.59 Å), 4.0 Ba–In (3.65 Å), 4.0 Pt–In (2.81 Å) and 4.0 Pt–Sn (2.74 Å) bonds per nm², for the two new faces together."]}, "run_times": {"this_property": ["The learned potential PET-OMat, first guess at the structure, which DFT may not use (10 atoms): 13 s on 4 vCPUs (AMD EPYC).", "The learned potential PET-OMat, screening and relaxations of candidate slabs, 4 runs (at most 112 atoms): from 31 s (1 face) to 4.0 min (15 faces) on 16 vCPUs, summing to 6.2 min.", "r²SCAN relaxation in a fixed cell, 5 runs (cell with vacuum): from 30 s (10 atoms, 64 k-points, 4 steps) to 2.2 min (30 atoms, 32 k-points, 6 steps) on 16 vCPUs, summing to 6.3 min.", "r²SCAN single point, 9 runs: from 29 s (20 atoms, 448 k-points) to 1.9 min (30 atoms, 72 k-points, cell with vacuum) on 16 vCPUs, summing to 11 min.", "Together these used 6.2 vCPU-hours.", "These runs were for 5 cuts of its faces together."]}}